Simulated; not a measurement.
{"material": "Pt₃Pb on Si(001)", "family": "metallic compounds on silicon and germanium", "design": {"semiconductor": "Si", "face": "(001)", "contact": "Pt3Pb"}, "name": "Pt₃Pb on Si(001)", "semiconductor": "Si", "semiconductor_face": "(001)", "contact": "Pt3Pb", "contact_structure": "relaxed from COD 1523554", "contact_space_group": "Pm-3m", "spin": "none, so any magnetic order is left out", "terminating_element": null, "segregated_element": null, "method": "Periodic cells of alternating semiconductor and contact, each with two interfaces and its own orientation of the contact, which takes the strain. The learned potential PET-MAD chose each cell's endings and arrangement. Our DFT code then relaxed all but the semiconductor's middle in r²SCAN (PAW, 480 eV). A barrier joins r²SCAN's Fermi level to the bulk's HSE06 band edges through the electrostatic potential in that middle, with spin–orbit coupling in the valence edge. It and the interface energy are means of the cell's two interfaces. The interface energy is against the bulk semiconductor and the strained contact, whose strain energy is the learned potential's, at the chemical potentials given, which are in the middle of any range that is left free, and against the pure element for any added atoms. That with no reservoir has each cell at the potentials that favour it least, of those that the two crystals allow. A relaxation has settled once its forces are under 0.12 eV/Å and the next step promises under 0.03 eV, or once they are under 0.35 eV/Å and two steps have gained under 0.03 eV.", "check_against_measurements": {"summary": "This method failed its comparison with measurements on such contacts. Against published barriers of 12 compound contacts on Si and Ge, half of them sputtered nitrides and most with one reading, it was 0.30 eV off (root mean square). The difference between two contacts was 0.36 eV off, which is worse than the 0.26 eV of predicting none, and had the right sign in only 7 of 18 pairs that differ by 0.2 eV or more. Three of the nitrides, including the worst miss, had an amorphous layer at the interface, which the calculation lacks, but it fails without them too. SiGe and interface energies are unchecked. So these values are this method's, and aren't known to be a real contact's.", "properties": {}}, "notes": ["every interface is clean and at 0 K; the search lets the outer 3 to 4 Å of each crystal mix, which for a reactive metal can take up most or all of the contact, as that may be only 11 Å thick", "the search is short and can miss the lowest arrangement, and the barriers have no image lowering or band bending", "the k-mesh is shifted to leave out the zone's centre, so states at a band's very edge aren't sampled; a negative barrier means that the Fermi level lies in the band, and its size is rough", "VASP supplied the band edges' small steps from the k-mesh to the true extrema, and the spin–orbit shift"], "caution": "Some of these results are doubtful; see the notes after them.", "electron_barrier_eV": 0.62, "hole_barrier_eV": 0.5, "hse06_band_gap_eV": 1.12, "interface_energy_J_per_m2": -3.15, "interface_energy_with_no_reservoir_J_per_m2": -3.03, "values_are": "means over the cells", "cells_without_a_result": 0, "barrier_standard_error_eV": 0.14, "barrier_standard_error_is": "from the 0.14 eV by which such a contact's cells usually scatter", "chemical_potentials_against_the_elements_eV": {"Si": 0.0, "Pt": -0.08, "Pb": -0.24}, "cells": [{"contact_face": "(100)", "contact_strains_percent": [-6.0, -6.0], "area_angstrom2": 59.2, "formula": "Pb12Pt47Si80", "electron_barrier_eV": 0.62, "hole_barrier_eV": 0.5, "interface_energy_J_per_m2": -3.15, "k_mesh": [4, 4, 1], "largest_force_eV_per_angstrom": 0.109, "relaxation_settled": true, "thickest_mixed_layer_angstrom": 4.0, "contact_atoms": 59, "contact_atoms_over_3.6_angstrom_from_the_semiconductors": 24, "structure_from_the_learned_potential": {"lattice_angstrom": [[7.693, 0.0, 0.0], [0.0, 7.693, 0.0], [-0.09, -0.176, 44.035]], "species": ["Pt", "Pt", "Pb", "Pb", "Pb", "Pb", "Si", "Si", "Pt", "Pt", "Pt", "Pt", "Si", "Si", "Pt", "Si", "Si", "Si", "Si", "Pt", "Pt", "Pt", "Pt", "Pt", "Pt", "Si", "Si", "Si", "Si", "Si", "Si", "Si", "Si", "Si", "Si", "Si", "Si", "Si", "Si", "Si", "Si", "Si", "Si", "Si", "Si", "Si", "Si", "Si", "Si", "Si", "Si", "Si", "Si", "Si", "Si", "Si", "Si", "Si", "Si", "Si", "Si", "Si", "Si", "Si", "Si", "Si", "Si", "Si", "Si", "Si", "Si", "Si", "Si", "Si", "Si", "Si", "Si", "Si", "Si", "Si", "Si", "Si", "Si", "Si", "Si", "Si", "Si", "Si", "Si", "Pt", "Pt", "Pt", "Pt", "Pt", "Si", "Pt", "Si", "Si", "Si", "Si", "Pt", "Pt", "Si", "Pt", "Pt", "Pt", "Si", "Si", "Pt", "Pb", "Pb", "Pb", "Pb", "Pt", "Pt", "Pt", "Pt", "Pt", "Pt", "Pt", "Pt", "Pt", "Pt", "Pt", "Pt", "Pt", "Pt", "Pb", "Pb", "Pb", "Pb", "Pt", "Pt", "Pt", "Pt", "Pt", "Pt", "Pt", "Pt"], "cartesian_positions_angstrom": [[3.68, 2.198, -17.596], [7.428, 2.184, -17.161], [1.701, 4.261, -17.408], [1.678, 7.778, -17.405], [5.465, 7.709, -17.458], [5.568, 4.31, -17.172], [3.426, 2.408, -15.328], [7.03, 1.134, -15.084], [1.128, 2.569, -14.596], [0.958, 7.042, -14.589], [2.954, 4.755, -14.51], [5.756, 5.734, -14.342], [3.436, 7.104, -14.215], [0.236, 4.754, -14.159], [4.992, 1.246, -13.928], [4.882, 3.652, -13.383], [1.929, 1.966, -12.458], [1.882, 5.934, -12.447], [5.82, 7.138, -12.248], [0.47, 3.878, -11.83], [3.405, 0.109, -11.754], [0.465, 0.069, -11.706], [3.152, 3.918, -11.63], [5.868, 1.789, -11.355], [5.681, 4.796, -11.372], [0.037, 5.792, -10.356], [3.767, 5.95, -10.271], [3.723, 2.02, -10.244], [0.225, 2.034, -10.24], [5.791, 1.96, -8.893], [5.757, 5.768, -8.908], [1.889, 5.737, -8.852], [1.963, 1.919, -8.712], [5.784, 0.023, -7.555], [5.774, 3.871, -7.521], [1.916, 7.644, -7.456], [1.926, 3.868, -7.435], [3.866, 3.853, -6.117], [3.866, -0.008, -6.14], [-0.014, 3.853, -6.116], [-0.016, -0.003, -6.126], [3.846, 5.77, -4.76], [3.846, 1.923, -4.76], [0.0, 5.77, -4.76], [0.0, 1.923, -4.76], [5.77, 1.923, -3.4], [5.77, 5.77, -3.4], [1.923, 1.923, -3.4], [1.923, 5.77, -3.4], [5.77, 3.846, -2.04], [5.77, 7.693, -2.04], [1.923, 3.846, -2.04], [1.923, 7.693, -2.04], [0.0, 0.0, -0.68], [0.0, 3.846, -0.68], [3.846, 0.0, -0.68], [3.846, 3.846, -0.68], [0.0, 1.923, 0.68], [0.0, 5.77, 0.68], [3.846, 1.923, 0.68], [3.846, 5.77, 0.68], [1.923, 5.77, 2.04], [1.923, 1.923, 2.04], [5.77, 5.77, 2.04], [5.77, 1.923, 2.04], [1.923, 7.693, 3.4], [1.923, 3.846, 3.4], [5.77, 7.693, 3.4], [5.77, 3.846, 3.4], [3.846, 3.846, 4.76], [3.846, 0.0, 4.76], [0.0, 3.846, 4.76], [0.0, 0.0, 4.76], [3.856, 5.769, 6.16], [3.878, 1.922, 6.107], [7.65, 5.769, 6.13], [7.69, 1.922, 6.104], [1.936, 1.919, 7.408], [1.88, 5.765, 7.46], [5.791, 1.92, 7.498], [5.777, 5.767, 7.594], [1.874, 0.018, 8.767], [1.874, 3.818, 8.768], [5.797, 3.791, 8.913], [5.794, 0.048, 8.914], [3.728, 7.684, 10.171], [3.731, 3.847, 10.17], [0.12, 0.113, 10.347], [0.123, 3.721, 10.35], [1.021, 5.764, 11.438], [5.73, 3.436, 11.561], [5.729, 0.398, 11.567], [3.85, 5.765, 11.612], [3.331, 1.919, 11.642], [6.388, 5.763, 11.902], [0.436, 1.916, 11.976], [2.031, 0.009, 12.411], [2.027, 3.826, 12.416], [6.399, 3.414, 13.893], [6.402, 0.411, 13.898], [3.813, 3.795, 13.983], [3.81, 0.027, 13.984], [0.451, 5.761, 14.017], [5.759, 5.76, 14.218], [1.014, 0.387, 14.523], [1.01, 3.441, 14.525], [2.948, 1.913, 15.295], [3.583, 5.759, 15.358], [5.401, 1.912, 15.431], [1.342, 7.668, 17.383], [1.341, 3.844, 17.386], [5.564, 3.883, 17.48], [5.561, 7.633, 17.479], [3.367, 5.759, 17.676], [3.468, 1.91, 17.631], [5.377, 5.759, 19.669], [5.419, 1.911, 19.697], [1.556, 5.759, 19.79], [1.518, 1.912, 19.551], [7.328, 3.867, 19.617], [7.328, 7.653, 19.609], [3.466, 3.822, 19.734], [3.468, 7.696, 19.739], [7.24, 5.768, 21.686], [7.389, 1.904, 21.6], [3.554, 5.754, 21.785], [3.407, 1.915, 21.678], [5.46, 3.77, 22.274], [5.446, 7.747, 22.309], [1.491, 3.884, 22.258], [1.513, 7.641, 22.246], [4.866, 5.724, 24.477], [5.932, 1.931, 24.461], [2.091, 5.801, 24.41], [1.004, 1.927, 24.368], [7.303, 4.39, 24.508], [7.324, 7.128, 24.474], [3.463, 3.396, 24.155], [3.47, 8.185, 24.2]]}, "structure_relaxed_in_r2scan": {"lattice_angstrom": [[7.693, 0.0, 0.0], [0.0, 7.693, 0.0], [0.113, -0.319, 44.184]], "species": ["Pt", "Pt", "Pb", "Pb", "Pb", "Pb", "Si", "Si", "Pt", "Pt", "Pt", "Pt", "Si", "Si", "Pt", "Si", "Si", "Si", "Si", "Pt", "Pt", "Pt", "Pt", "Pt", "Pt", "Si", "Si", "Si", "Si", "Si", "Si", "Si", "Si", "Si", "Si", "Si", "Si", "Si", "Si", "Si", "Si", "Si", "Si", "Si", "Si", "Si", "Si", "Si", "Si", "Si", "Si", "Si", "Si", "Si", "Si", "Si", "Si", "Si", "Si", "Si", "Si", "Si", "Si", "Si", "Si", "Si", "Si", "Si", "Si", "Si", "Si", "Si", "Si", "Si", "Si", "Si", "Si", "Si", "Si", "Si", "Si", "Si", "Si", "Si", "Si", "Si", "Si", "Si", "Si", "Pt", "Pt", "Pt", "Pt", "Pt", "Si", "Pt", "Si", "Si", "Si", "Si", "Pt", "Pt", "Si", "Pt", "Pt", "Pt", "Si", "Si", "Pt", "Pb", "Pb", "Pb", "Pb", "Pt", "Pt", "Pt", "Pt", "Pt", "Pt", "Pt", "Pt", "Pt", "Pt", "Pt", "Pt", "Pt", "Pt", "Pb", "Pb", "Pb", "Pb", "Pt", "Pt", "Pt", "Pt", "Pt", "Pt", "Pt", "Pt"], "cartesian_positions_angstrom": [[3.768, 2.341, -17.624], [7.367, 1.883, -17.266], [1.522, 4.13, -17.624], [1.759, 7.768, -17.453], [5.262, 7.64, -17.419], [5.708, 4.333, -17.278], [3.468, 2.507, -15.371], [7.069, 1.118, -15.09], [1.156, 2.578, -14.658], [0.966, 7.01, -14.594], [3.01, 4.789, -14.484], [5.802, 5.82, -14.313], [3.424, 7.122, -14.189], [0.25, 4.738, -14.151], [4.993, 1.258, -13.978], [4.95, 3.727, -13.396], [1.881, 1.953, -12.5], [1.891, 5.926, -12.475], [5.807, 7.268, -12.261], [0.547, 3.945, -11.798], [3.408, 0.072, -11.751], [0.401, 0.108, -11.728], [3.264, 3.75, -11.634], [5.798, 2.101, -11.455], [5.712, 4.974, -11.356], [0.065, 5.856, -10.345], [3.752, 5.892, -10.275], [3.726, 1.88, -10.144], [0.16, 2.06, -10.276], [5.777, 1.962, -8.914], [5.747, 5.749, -8.915], [1.892, 5.748, -8.834], [1.89, 1.924, -8.717], [5.801, 0.012, -7.582], [5.764, 3.859, -7.518], [1.924, 7.657, -7.45], [1.902, 3.867, -7.434], [3.854, 3.851, -6.122], [3.884, -0.007, -6.15], [-0.031, 3.854, -6.112], [-0.016, -0.009, -6.131], [3.846, 5.77, -4.76], [3.846, 1.923, -4.76], [0.0, 5.77, -4.76], [0.0, 1.923, -4.76], [5.77, 1.923, -3.4], [5.77, 5.77, -3.4], [1.923, 1.923, -3.4], [1.923, 5.77, -3.4], [5.77, 3.846, -2.04], [5.77, 7.693, -2.04], [1.923, 3.846, -2.04], [1.923, 7.693, -2.04], [0.0, 0.0, -0.68], [0.0, 3.846, -0.68], [3.846, 0.0, -0.68], [3.846, 3.846, -0.68], [0.0, 1.923, 0.68], [0.0, 5.77, 0.68], [3.846, 1.923, 0.68], [3.846, 5.77, 0.68], [1.923, 5.77, 2.04], [1.923, 1.923, 2.04], [5.77, 5.77, 2.04], [5.77, 1.923, 2.04], [1.923, 7.693, 3.4], [1.923, 3.846, 3.4], [5.77, 7.693, 3.4], [5.77, 3.846, 3.4], [3.846, 3.846, 4.76], [3.846, 0.0, 4.76], [0.0, 3.846, 4.76], [0.0, 0.0, 4.76], [3.862, 5.77, 6.165], [3.883, 1.923, 6.107], [7.651, 5.769, 6.134], [7.686, 1.923, 6.107], [1.94, 1.921, 7.411], [1.885, 5.768, 7.464], [5.788, 1.923, 7.502], [5.776, 5.769, 7.604], [1.861, 0.026, 8.777], [1.863, 3.815, 8.777], [5.805, 3.793, 8.919], [5.803, 0.053, 8.918], [3.742, 7.667, 10.16], [3.744, 3.866, 10.16], [0.114, 0.124, 10.362], [0.116, 3.72, 10.361], [0.979, 5.769, 11.468], [5.704, 3.405, 11.577], [5.702, 0.442, 11.571], [3.867, 5.766, 11.601], [3.276, 1.921, 11.611], [6.341, 5.771, 11.872], [0.401, 1.924, 12.005], [1.996, 0.024, 12.415], [1.997, 3.82, 12.415], [6.401, 3.409, 13.894], [6.394, 0.436, 13.885], [3.79, 3.804, 13.992], [3.784, 0.032, 13.996], [0.45, 5.772, 14.032], [5.767, 5.769, 14.18], [0.984, 0.424, 14.52], [0.993, 3.431, 14.525], [2.923, 1.92, 15.283], [3.632, 5.76, 15.368], [5.387, 1.918, 15.406], [1.37, 7.658, 17.334], [1.366, 3.848, 17.354], [5.552, 3.862, 17.523], [5.554, 7.635, 17.504], [3.37, 5.755, 17.679], [3.549, 1.902, 17.601], [5.4, 5.757, 19.65], [5.442, 1.89, 19.789], [1.583, 5.75, 19.778], [1.57, 1.899, 19.447], [7.362, 3.84, 19.58], [7.368, 7.652, 19.554], [3.483, 3.805, 19.747], [3.477, 7.694, 19.748], [7.236, 5.775, 21.615], [7.545, 1.877, 21.529], [3.645, 5.765, 21.782], [3.384, 1.89, 21.727], [5.507, 3.71, 22.275], [5.512, 7.785, 22.397], [1.534, 3.937, 22.218], [1.532, 7.566, 22.308], [4.83, 5.734, 24.503], [5.959, 2.0, 24.568], [2.106, 5.77, 24.446], [0.927, 1.985, 24.344], [7.302, 4.505, 24.463], [7.342, 7.205, 24.643], [3.469, 3.332, 24.237], [3.464, 8.253, 24.297]]}}], "notes_on_the_results": {"notes": ["in its cell the two crystals have mixed, so the interface isn't abrupt: the barrier there is that of the mixed layer found, and not of the contact's own crystal and face, and the interface energy includes the heat of that reaction, as far as this thin cell and short search let it go", "the search could add or remove atoms at the chemical potentials given, as if from a reservoir, and the interface energy includes what that gained; had the two crystals been their only source, with pure elements left over, the same cells would give −3.03 J/m², or less if those elements reacted in turn"]}, "run_times": ["structure search with the learned potential PET-MAD, 5 runs (139 to 189 atoms): 639 to 860 s each on 16 vCPUs (AMD EPYC).", "r²SCAN relaxation in our DFT code (139 atoms): 345 s on 16 vCPUs (AMD EPYC).", "r²SCAN single point in our DFT code (139 atoms): 796 s on 16 vCPUs (AMD EPYC)."]}